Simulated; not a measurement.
{"formula": "InTaO4", "space_group": "C2/m", "property": "relaxed structure and formation energy", "method": {"name": "r²SCAN", "program": "dft", "known_error": "On oxides and halides in our tests, it missed measured formation enthalpies by 0.07 eV per atom and volumes by 1% on average. Its competing phases and elements may have used any of our builds. Put on one zero, their energies agreed within 0.13 meV per atom in nine of ten, but about one magnetic run in fifty ended in another state."}, "notes": ["A learned potential took the relaxation's first steps, and DFT finished it. No distortion of lower symmetry was looked for, except any that an order of spins or orbitals brings, so the crystal may be unstable against one.", "The values with spin–orbit coupling rest on a further run, with no atom moved. All the others leave it out.", "The hull is built from a list of measured and predicted phases of these elements, in the same method. Most of those were relaxed by a learned potential and then loosely by DFT, which in a few left the potential's cell as it was.", "In our tests the cohesive energies of 22 transition metals missed by 0.4 eV per atom on average, and a compound carries its elements' errors in proportion.", "A label such as O1 counts that element's sites, in the structure's order.", "The formation energy is relative to tetragonal In, bcc Ta and O₂ molecules.", "In a wide-gap oxide of Ti, V, Nb, Ta, Mo or W, the gap in r²SCAN is typically 0 to 15% below the measured edge of absorption, by our tests."], "values": {"formation_energy_eV_per_atom": -2.577, "energy_above_hull_meV_per_atom": 55, "cohesive_energy_eV_per_atom": 6.2, "band_gap_eV": 4.13, "gap_is_direct": false, "least_direct_gap_eV": 4.67, "density_g_per_cm3": 6.99, "volume_Å3_per_atom": 14.24, "magnetic_order": "none", "formation_energy_with_spin_orbit_eV_per_atom": -2.573, "band_gap_with_spin_orbit_eV": 4.12, "least_direct_gap_with_spin_orbit_eV": 4.67, "dimensions_of_bonding": 3, "is_polar": false, "nearest_neighbours_Å": {"Ta–O": 1.81, "In–O": 2.06}, "neighbours": {"In": "6 O at 2.06 to 2.38 Å", "Ta": "6 O at 1.81 to 2.26 Å [TaO₆ octahedron, uneven bonds, angles 74 to 106°]", "O1": "2 Ta at 1.90 and 2.26 Å and 1 In at 2.10 Å", "O2": "1 Ta at 1.81 Å and 1 In at 2.06 Å (Ta–O–In 171°)", "O3": "3 In (2 at 2.10 and 1 at 2.34 Å) and 1 Ta at 2.13 Å", "O4": "2 Ta at 1.99 Å (156° apart) and 1 In at 2.38 Å"}, "shortest_distances_of_other_pairs_Å": {"Ta–Ta": 3.33, "In–Ta": 3.39, "In–In": 3.41}, "lowest_mixture_of_other_formulas": [{"formula": "Ta2O5", "space_group": "C2/c", "share_of_atoms": 0.583, "formation_energy_eV_per_atom": -3.09, "structure_is_by_analogy": true}, {"formula": "In2O3", "space_group": "Ia-3", "share_of_atoms": 0.417, "formation_energy_eV_per_atom": -1.851, "structure_is_from": "the Materials Project"}], "energy_above_that_mixture_meV_per_atom": -3}, "measured": ["Measured on TaInO4 (P2/c): volume 11.98 Å³/atom (diffraction)."], "structure": {"cell": {"a": 13.255, "b": 3.889, "c": 6.949, "beta": 107.44}, "sites": [["In", "4i", 0.1928, 0, 0.2952], ["Ta", "4i", 0.0994, 0, 0.7135], ["O", "4i", 0.0509, 0, 0.3726], ["O", "4i", 0.1311, 0, 0.9861], ["O", "4i", 0.2465, 0, 0.6477], ["O", "4i", 0.3739, 0, 0.3069]], "relaxed_in": "r²SCAN", "before_relaxation": {"source": "a calculated one from the Alexandria database", "space_group": "C2/m", "cell": {"a": 13.444, "b": 3.917, "c": 7.03, "beta": 107.46}, "sites": [["In", "4i", 0.1919, 0, 0.2943], ["Ta", "4i", 0.0989, 0, 0.7135], ["O", "4i", 0.0508, 0, 0.3732], ["O", "4i", 0.1296, 0, 0.9855], ["O", "4i", 0.2457, 0, 0.6483], ["O", "4i", 0.3743, 0, 0.3055]]}}, "notes_on_the_results": {"notes": ["Through its 6 O, In shares edges with 2 In and 3 Ta, and corners with 2 In (In–O–In 136°) and 2 Ta. Through its 6 O, Ta shares edges with 3 In and 1 Ta, and corners with 2 In and 2 Ta (Ta–O–Ta 156°).", "The crystal lies 55 meV per atom above another structure of this formula, a measured one (COD 4329321) in space group P2/c. That structure has a formation energy of −2.632 eV per atom and 12.1 Å³ per atom, and is listed with 12 atoms in its primitive cell. On its own mesh of k-points, that structure's gap is 4.3 eV in r²SCAN.", "No moments survive from a start with parallel spins.", "The band gap is indirect, from a point near k = (0, 0.5, 0) to Γ. The least direct gap lies at Γ. Here k is in the reciprocal axes of the conventional cell."]}, "run_times": {"relaxation_and_ground_state": ["The learned potential PET-MAD, first guess at the structure, which DFT may not use (12 atoms): 20 s on 4 vCPUs (AMD EPYC).", "r²SCAN single point, 3 runs (12 atoms): from 4 s (36 k-points) to 11 s (240 k-points) on 4 vCPUs (AMD EPYC), summing to 23 s.", "r²SCAN relaxation (12 atoms, 72 k-points, 6 steps): 7 s on 16 vCPUs (AMD EPYC).", "r²SCAN single point with band energies (12 atoms, 72 k-points, bands at 113 k-points): 7 s on 16 vCPUs (AMD EPYC).", "r²SCAN single point with band energies (12 atoms, 72 k-points, bands at 13 k-points): 6 s on 4 vCPUs (AMD EPYC).", "r²SCAN+SOC single point with band energies (12 atoms, 36 k-points, bands at 12 k-points): 6 s on 16 vCPUs (AMD EPYC).", "Together these used 8.6 vCPU-minutes."]}}